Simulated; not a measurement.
{"formula": "Nb6VGa", "space_group": "Pm-3", "property": "magnetic ordering temperature, exchange couplings and magnons", "method": {"name": "r²SCAN linear response, with a classical Monte Carlo", "program": "The DFT code and UppASD 6.0.2"}, "notes": ["The spins are turned slightly, with all the electrons free to relax, and the energy is mapped on E = −Σ J e·e over pairs of unit vectors, so a positive J favours parallel spins.", "The Curie–Weiss temperature is much rougher than an ordering temperature, and can have the wrong sign where couplings compete.", "A coupling's neighbours are the number of such pairs that an atom of its first site has, on average.", "The remaining notes are on the crystal's structure and ground state.", "r²SCAN can give a metal moments that are too large, or that the real one lacks, and can choose the wrong order."], "caution": "Some of these results are doubtful; see the notes after them.", "structure": {"cell": {"a": 5.165}, "sites": [["Nb", "6f", 0.2449, 0, 0.5], ["V", "1a", 0, 0, 0], ["Ga", "1b", 0.5, 0.5, 0.5]], "relaxed_in": "r²SCAN", "starting_structure": "a calculated one from the Alexandria database"}, "values": {"curie_temperature_K": 185, "mean_field_temperature_K": 278, "curie_weiss_temperature_K": 278, "model_keeps_the_order": true, "magnon_bandwidth_meV": 249, "mean_spins_with_what_they_induce_μB": {"V": 1.17}, "chief_couplings": [{"pair": "V–V", "distance_Å": 5.16, "neighbours": 6, "J_meV": 12.9}, {"pair": "V–V", "distance_Å": 8.95, "neighbours": 8, "J_meV": -0.6}, {"pair": "V–V", "distance_Å": 11.55, "neighbours": 12, "J_meV": -0.31}, {"pair": "V–V", "distance_Å": 11.55, "neighbours": 12, "J_meV": 0.25}]}, "ground_state": {"method": "r²SCAN", "program": "dft", "energy_above_hull_meV_per_atom": 12, "magnetic_order": "ferromagnetic"}, "notes_on_the_results": {"notes": ["In this calculation it is a metal.", "All of one atom's couplings add up to: V +71.9 meV. The model fades them out between 12 and 24 Å, and each sum is of the faded ones, though the chief couplings are given whole.", "In the model this order is stable against every small turn, so no spiral, canting or other order lies lower.", "Moments this small change their size as they turn, which the model leaves out, so the temperatures may be wrong by a factor of two or more.", "The magnons are from linear spin-wave theory without anisotropy, and the stiffness D of ħω = Dq² is 380 meV Å². That is an exchange stiffness A of 1.3 pJ/m. But the long waves depend too much on distant couplings for that to be given as a value. The higher magnons would be broadened by the electrons' spin flips. The model holds these small moments at a fixed size, so its magnons may be far off.", "The response is on a k-mesh of 686 points, with a smearing of 0.1 eV.", "A metal's distant couplings converge slowly. In our test on 142 metals of up to 16 atoms, by the force theorem, a k-mesh 1.5 times as fine, with the couplings faded out by 36 Å, changed the mean-field temperature by a median 1%. It changed those stiffnesses and magnon speeds that we would give as values by a median 3%, and one in ten by over 14%, and it reversed the order's stability against small turns in 9 of the metals."]}, "run_times": {"this_property": ["r²SCAN single point (8 atoms, 108 k-points, spin-polarised, light settings): 11 s on 4 vCPUs (AMD EPYC).", "r²SCAN single point with exchange couplings (8 atoms, 686 k-points, spin-polarised): 5.2 min on 4 vCPUs (Intel Xeon).", "UppASD, classical Heisenberg Monte Carlo temperature scan with the model's ground state and spin waves (1 spin and 218 couplings per cell, supercells of some thousands of spins): 3.8 min on 2 vCPUs (AMD EPYC).", "Together these used 29 vCPU-minutes."]}}